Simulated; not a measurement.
{"formula": "ZrVMo", "space_group": "Imma", "property": "relaxed structure and formation energy", "method": {"name": "r²SCAN", "program": "dft", "known_error": "On magnetic metals in our tests, it missed measured formation enthalpies by 0.08 eV per atom and volumes by 2% on average. Its competing phases and elements may have used one too. Put on one zero, their energies agreed within 0.13 meV per atom in nine of ten, but about one magnetic run in fifty ended in another state."}, "notes": ["A learned potential took the relaxation's first steps, and DFT finished it. No distortion of lower symmetry was looked for, except any that an order of spins or orbitals brings, so the crystal may be unstable against one.", "The hull is built from a list of measured and predicted phases of these elements, in the same method. Most of those were relaxed by a learned potential and then loosely by DFT, which in a few left the potential's cell as it was.", "In our tests the cohesive energies of 22 transition metals missed by 0.4 eV per atom on average, and a compound carries its elements' errors in proportion.", "The states at the Fermi level are averaged over about 0.1 eV.", "The formation energy is relative to ω-Zr (lower in r²SCAN than its usual form), bcc V and bcc Mo.", "Our list of phases has no other structure of this formula, so none was compared.", "The relaxed crystal is itself among the listed phases, one from the Materials Project."], "caution": "Some of these results are doubtful; see the notes after them.", "structure": {"cell": {"a": 5.215, "b": 5.374, "c": 7.436}, "sites": [["Zr", "4e", 0, 0.25, 0.6248], ["V", "4a", 0, 0, 0], ["Mo", "4c", 0.25, 0.25, 0.25]], "relaxed_in": "r²SCAN", "before_relaxation": {"source": "a calculated one from the Materials Project", "space_group": "Imma", "cell": {"a": 5.234, "b": 5.353, "c": 7.436}, "sites": [["Zr", "4e", 0, 0.25, 0.6252], ["V", "4a", 0, 0, 0], ["Mo", "4c", 0.25, 0.25, 0.25]]}}, "values": {"formation_energy_eV_per_atom": -0.104, "energy_above_hull_meV_per_atom": 0, "cohesive_energy_eV_per_atom": 5.43, "band_gap_eV": 0.0, "states_at_fermi_level_per_eV_per_atom": 0.96, "unenhanced_sommerfeld_coefficient_mJ_per_K2_per_mol_of_atoms": 2.27, "density_g_per_cm3": 7.59, "volume_Å3_per_atom": 17.37, "magnetic_order": "antiferromagnetic", "kind_of_order_is_decided_in_this_method": true, "net_moment_μB_per_formula_unit": 0.0, "dimensions_of_bonding": 3, "is_polar": false, "nearest_neighbours_Å": {"Mo–Mo": 2.61, "V–Mo": 2.64, "Zr–V": 3.08}, "neighbours": {"Zr": "6 V (4 at 3.08 and 2 at 3.10 Å), 6 Mo (2 at 3.08 and 4 at 3.13 Å) and 4 Zr (2 at 3.20 and 2 at 3.27 Å)", "V": "4 Mo at 2.64 Å, 2 V at 2.69 Å and 6 Zr (4 at 3.08 and 2 at 3.10 Å) [icosahedron]", "Mo": "2 Mo at 2.61 Å, 4 V at 2.64 Å and 6 Zr (2 at 3.08 and 4 at 3.13 Å) [icosahedron]"}, "lowest_mixture_of_other_formulas": [{"formula": "V3Mo2", "space_group": "R-3m", "share_of_atoms": 0.476, "formation_energy_eV_per_atom": -0.121, "structure_is_by_analogy": true}, {"formula": "Zr2VMo3", "space_group": "R-3m", "share_of_atoms": 0.286, "formation_energy_eV_per_atom": -0.134, "structure_is_from": "Alexandria"}, {"formula": "Zr", "share_of_atoms": 0.238}], "energy_above_that_mixture_meV_per_atom": -8}, "notes_on_the_results": {"notes": ["DFT often gives a metal weak moments that the real one lacks, so this one's may not be real."]}, "run_times": {"relaxation_and_ground_state": ["The learned potential PET-OMat, first guess at the structure, which DFT may not use (6 atoms): 8 s on 4 vCPUs (AMD EPYC).", "r²SCAN single point, 14 runs: from 5 s (6 atoms, 300 k-points, light settings) to 88 s (12 atoms, 150 k-points, spin-polarised, light settings) on 4 vCPUs, summing to 7.6 min.", "r²SCAN relaxation, 3 runs (6 atoms, spin-polarised, 5 steps): from 23 s (7×7×7 k-mesh) to 2.5 min (10×10×10 k-mesh) on 4 vCPUs, summing to 3.5 min.", "r²SCAN single point with band energies (6 atoms, 10×10×10 k-mesh, bands at 552 k-points, spin-polarised): 2.3 min on 4 vCPUs (Intel Xeon Platinum 8259CL).", "Together these used 54 vCPU-minutes."]}}